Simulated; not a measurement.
{"formula": "V5Ni4P4", "space_group": "I4/m", "property": "electric field gradients and quadrupole couplings", "method": {"name": "r²SCAN", "program": "our DFT code", "known_error": "In our tests on 74 crystals, 83 quadrupole couplings of various elements lay typically 10% from the measured ones, and within 25% four times in five, though small ones can be far off."}, "notes": ["The gradients are for atoms at rest. Vzz is the tensor's principal value of largest size. A coupling is the size of eQVzz/h, for the isotope's tabulated quadrupole moment Q (Stone, IAEA, INDC(NDS)-0833, 2021). A site's number counts its element's sites in the structure's order.", "The gradient at Ni is less sure than the known error says. In our repeats of gradients over 0.3 × 10²¹ V/m² that passed our other checks, our DFT code's and VASP's sizes differed by over a quarter at 17 of 48 sites of Ni and 12 of 44 of Ir, against 4% of all others."], "caution": "Some of these results are doubtful; see the notes after them.", "structure": {"cell": {"a": 9.447, "c": 3.388}, "sites": [["V", "2a", 0, 0, 0], ["V", "8h", 0.3092, 0.3753, 0], ["Ni", "8h", 0.1107, 0.5885, 0], ["P", "8h", 0.0606, 0.2498, 0]], "relaxed_in": "r²SCAN", "starting_structure": "a guess, made by putting other elements into another crystal's structure, and relaxing or resizing it with learned potentials"}, "values": {"sites": {"V1": {"Vzz_1e21_V_per_m2": 0.13, "asymmetry": 0.0, "Vzz_axis": "along c", "isotope": "51V", "quadrupole_coupling_size_MHz": 0.161, "highest_NQR_line_MHz": 0.035}, "V2": {"Vzz_1e21_V_per_m2": -0.76, "asymmetry": 0.45, "Vzz_axis": "at right angles to c", "isotope": "51V", "quadrupole_coupling_size_MHz": 0.959, "highest_NQR_line_MHz": 0.201}, "Ni": {"Vzz_1e21_V_per_m2": -2.44, "asymmetry": 0.58, "isotope": "61Ni", "quadrupole_coupling_size_MHz": 9.56, "highest_NQR_line_MHz": 5.04}, "P": {"Vzz_1e21_V_per_m2": 1.34, "asymmetry": 0.86}}}, "ground_state": {"method": "r²SCAN", "program": "our DFT code", "energy_above_hull_meV_per_atom": 0, "magnetic_order": "none"}, "notes_on_the_results": {"notes": ["By Löwdin's projections, V1's d orbitals hold 4.06 electrons, and dxy + dx²−y² − (dxz + dyz)/2 − dz² is +0.02, with z along the axis of Vzz; V2's d orbitals hold 4.11 electrons, and dxy + dx²−y² − (dxz + dyz)/2 − dz² is −0.01, with z along the axis of Vzz. These counts move charge from anions to cations, so they compare only between sites with like neighbours, and to about 0.03 electron. A positive imbalance makes Vzz more positive, but uneven p orbitals, which aren't counted, often outweigh it.", "At Ni and P, a coarser mesh of k-points may change the gradient by up to a quarter, or by 0.04 × 10²¹ V/m² where it is small.", "Where the asymmetry is near 1, Vzz's sign and axis say little."]}, "run_times": {"this_property": ["Our DFT code, r²SCAN single point with electric field gradients, 2 runs (13 atoms): 11 s (648 k-points) and 17 s (1,280 k-points) on 16 vCPUs (AMD EPYC).", "Our DFT code, r²SCAN single point (13 atoms, 648 k-points): 18 s on 16 vCPUs (AMD EPYC).", "Together these used 12 vCPU-minutes."]}}